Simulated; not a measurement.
{"formula": "CuReCl6", "space_group": "C2/m", "property": "plasma frequency and Fermi velocity", "method": {"name": "r²SCAN+rVV10", "program": "The DFT code and BoltzTraP2 26.3.1", "known_error": "In our tests on 28 metals, its plasma frequencies missed the measured ones by 13% in the median and were mostly too high, most of all in the magnets Fe and FeSn, at 1.7 and 2.6 times the measured."}, "notes": ["BoltzTraP2 interpolated the bands from 1688 irreducible k-points. The sums over the Fermi surface are at 300 K, without spin–orbit coupling. The plasma frequency is Drude's, unscreened. All electrons are taken to have one mean free path λ, which isn't calculated. Correlations that make electrons heavier are left out.", "These are the figures of the magnetic order that is given, and can change much with that order.", "The remaining notes are on the crystal's structure and ground state.", "r²SCAN binds monovalent Cu in halides too weakly against divalent Cu and the metal, by 0.3 to 0.5 eV for each Cu atom in our tests against measurement. So it makes the real CuCl, CuBr and CuI unstable, and halides with less Cu too stable.", "Without a U, r²SCAN+rVV10 can turn an insulating oxide or halide with moments into a metal.", "The magnetic orders were compared without spin–orbit coupling, which is strong on Re, and can change which is lowest.", "r²SCAN+rVV10 can give a metal moments that are too large, or that the real one lacks, and can choose the wrong order."], "caution": "Some of these results are doubtful; see the notes after them.", "values": {"plasma_frequency_eV": 0.66, "rms_fermi_velocity_1e5_m_per_s": 1.32, "resistivity_times_mean_free_path_1e-16_ohm_m2": 159, "lowest_plasma_frequency_eV": 0.43, "highest_plasma_frequency_eV": 0.91, "resistivity_times_mean_free_path_along_best_axis_1e-16_ohm_m2": 91.1, "resistivity_times_mean_free_path_along_worst_axis_1e-16_ohm_m2": 341, "spin_polarisation_of_current_percent": 100}, "structure": {"cell": {"a": 6.152, "b": 10.418, "c": 6.002, "beta": 83.42}, "sites": [["Cu", "2a", 0, 0, 0], ["Re", "2c", 0, 0, 0.5], ["Cl", "4i", 0.3271, 0, 0.2604], ["Cl", "8j", 0.1375, 0.1539, 0.7371]], "relaxed_in": "r²SCAN+rVV10", "starting_structure": "a calculated one from the Alexandria database"}, "ground_state": {"method": "r²SCAN+rVV10", "program": "dft", "energy_above_hull_meV_per_atom": 32, "magnetic_order": "ferrimagnetic", "kind_of_order_is_decided_in_this_method": false}, "notes_on_the_results": {"notes": ["The plasma frequency is 0.91 eV normal to the ab plane, 0.54 along a and 0.43 along b, with a root mean square of 0.66.", "The resistivity times λ is 91.1 × 10⁻¹⁶ Ω m² at 3° from the normal to the ab plane, 200 at 3° from a and 341 along b, with a harmonic mean of 159.", "The mean plasma frequency is 0.66 eV for the majority spin and 0.00 eV for the minority spin, which add in squares. In these sums the two spins have 0.23 and 0.00 states per eV and atom. With one relaxation time, the current's spin polarisation is 100%, in favour of the majority spin.", "In this method it has few carriers, whose number rests on a slight overlap of the bands, so these figures are only rough.", "The remaining notes are on the crystal's structure and ground state.", "The magnetic order is undecided, since an order that lay near or below parallel spins in rougher runs has no final run on this structure.", "The gap depends on the magnetic order: on the k-points of the final runs in r²SCAN+rVV10, an order with opposed spins at +11.1 meV per Re has a gap of about 0.3 eV, where the given order has none."]}, "run_times": {"this_property": ["r²SCAN+rVV10 single point with band energies, 6 runs (8 atoms, 8×8×8 k-mesh, spin-polarised): from 25 s to 86 s (both of those: bands at 844 k-points) on 16 vCPUs, summing to 5.0 min.", "BoltzTraP2, band interpolation and Boltzmann transport, 3 runs (8 atoms, 3 bands): from 4 s (226 irreducible k-points) to 10 s (1,688 irreducible k-points) on 4 vCPUs (Intel Xeon), summing to 18 s.", "Together these used 82 vCPU-minutes."]}}